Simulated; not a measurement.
{"material": "amorphous Si₂₂Se₇₈", "family": "infrared chalcogenide glasses", "design": {"base": "Se", "second": "Si", "second_percent": 22, "third": null, "third_percent": 0, "fourth": null, "fourth_percent": 0}, "nominal_atomic_percent": {"Se": 78.0, "Si": 22.0}, "method": "One cell of this glass, which learned potentials quenched from the melt and DFT then relaxed. One cell's values scatter about the glass's. The melts were cooled under a load, which was chosen to bring six trial glasses near their measured densities. So fast a quench leaves more disorder than a real glass has, and the composition may really crystallise or unmix. VASP then calculated the cells in r²SCAN+rVV10 at one k-point, without spin. A cell counts as relaxed if no force is over 0.15 eV/Å. A learned potential proposes how the ions follow a strain or a field, and directions in which it slides are pinned. That can leave one cell's modulus a fifth too high. The moduli are Voigt's averages, an upper bound. Neighbours are counted within 0.4 Å of the sum of their covalent radii but not across four-membered rings, and their means are over the atoms. The mean bond length averages each kind of bond's median. The formation energy is from the elements' crystals and molecules, whose runs had their own cutoff and k-meshes, with no correction. The electrons' responses are plain r²SCAN's. The spectrum is of independent electrons on a finer mesh, with the empty bands raised by HSE06's shift. Tauc's line is fitted where α is 100,000 to 400,000 per cm. The index is at 1550 nm, from that spectrum alone. The index leaves out the defects' absorption, below the Tauc gap or under 0.25 eV in r²SCAN. A nearly gapless cell's index can be a fifth from the others'.", "check_against_measurements": {"summary": "Against measurements on chalcogenide films and glasses, this method's mean error, and its root-mean-square error in a change, were: density 3% low and 4% (32 cases, and 1 with no value); Young's modulus 14% low and 20% (32 cases); index 7% high and 11% (18 cases); dielectric constant κ 4% high and 24% (8 cases, and 2 with no value); Tauc gap 22% low and 29% (27 cases). Over amorphous materials of all sorts, they were 1% high and 2% for 50 bond lengths, and 1% high and 13% for 53 coordination numbers. Between like materials the Tauc gap did no better than predicting no change. There were too few cases to judge dielectric constant κ. No formation energy or thermal conductivity was compared.", "properties": {"density": {"bar": "met", "least_change_taken_as_resolved": "10%"}, "Young's modulus": {"bar": "missed, with an error in a change of 20%, against a bar of 13% and 44% for predicting no change", "least_change_taken_as_resolved": "22%"}, "refractive index": {"bar": "missed, with an error in a change of 11%, against a bar of 3.5% and 22% for predicting no change", "least_change_taken_as_resolved": "13%"}, "mean bond length": {"bar": "missed, with an error in a change of 2.7% among films, against a bar of 2% and 22% for predicting no change", "least_change_taken_as_resolved": "4%"}, "mean coordination number": {"bar": "missed, with an error in a change of 13% (15% among films), against a bar of 10% and 69% for predicting no change", "least_change_taken_as_resolved": "17%"}}, "failed": {"Tauc gap, between like materials": "an error in a change of 29%, against a bar of 9% and 24% for predicting no change"}}, "atoms_in_the_cell": {"Se": 78, "Si": 22}, "density_g_per_cm3": 3.576, "youngs_modulus_gpa": 9.601, "mean_coordination": 2.44, "mean_bond_length_angstrom": 2.307, "formation_energy_ev_per_atom": -0.249, "static_dielectric_constant": 6.182, "refractive_index": 2.218, "bulk_modulus_gpa": 9.094, "shear_modulus_gpa": 3.626, "electronic_dielectric_constant": 5.023, "hse06_gap_between_levels_at_gamma_ev": 2.146, "failures": [], "structure_from_the_learned_potential": {"cubic_cell_side_angstrom": 14.585, "positions_angstrom": {"Se": [[0.744, 1.347, 5.6], [10.334, 5.523, 3.345], [4.367, 12.945, 2.042], [0.912, 7.128, 11.209], [4.802, 1.799, 9.878], [9.038, 7.089, 0.424], [8.873, 1.628, 11.472], [4.867, 9.241, 7.552], [2.816, 11.512, 3.092], [10.333, 0.83, 8.022], [7.366, 14.435, 0.156], [11.178, 3.866, 10.134], [3.758, 2.606, 0.809], [6.007, 0.907, 13.211], [13.183, 12.897, 7.638], [13.16, 3.048, 2.866], [7.97, 5.179, 11.764], [0.819, 7.781, 5.512], [10.688, 3.836, 13.931], [1.647, 2.747, 1.775], [13.585, 10.603, 2.175], [7.286, 13.936, 8.695], [6.864, 2.648, 2.384], [5.899, 5.711, 8.919], [4.3, 0.406, 6.567], [12.466, 3.834, 6.221], [3.773, 7.334, 3.35], [9.904, 11.897, 2.425], [6.027, 13.37, 3.651], [7.155, 3.949, 0.372], [7.969, 8.785, 11.651], [11.99, 9.436, 6.714], [9.803, 2.198, 4.653], [7.408, 2.649, 7.317], [13.484, 6.497, 8.258], [4.035, 14.213, 12.764], [0.426, 1.364, 0.233], [5.208, 10.903, 5.94], [3.9, 4.606, 12.038], [12.602, 13.138, 14.573], [1.616, 8.375, 3.452], [5.346, 0.849, 4.508], [5.663, 5.711, 0.695], [12.485, 13.785, 3.8], [11.332, 7.031, 11.98], [1.047, 12.145, 9.878], [4.318, 8.115, 12.458], [14.384, 9.805, 13.253], [1.153, 2.117, 12.804], [2.023, 6.023, 0.057], [6.532, 9.74, 4.414], [0.153, 14.196, 3.247], [1.998, 14.363, 9.708], [12.343, 0.216, 10.822], [1.6, 12.563, 14.333], [14.085, 3.761, 12.27], [2.625, 5.928, 8.195], [13.324, 9.851, 9.937], [1.517, 2.582, 7.535], [7.126, 9.167, 8.256], [12.04, 7.024, 2.799], [7.402, 10.381, 0.249], [2.702, 10.86, 10.914], [1.161, 9.509, 7.178], [10.262, 11.865, 9.317], [12.817, 6.421, 0.641], [9.678, 6.932, 8.855], [0.153, 3.55, 9.998], [10.763, 10.224, 13.674], [5.44, 12.646, 9.502], [9.193, 13.454, 13.53], [8.943, 1.593, 2.547], [3.59, 9.62, 14.125], [5.172, 9.028, 2.631], [7.66, 6.002, 5.914], [1.228, 4.813, 4.617], [1.604, 12.818, 4.557], [4.482, 4.239, 5.497]], "Si": [[12.108, 12.35, 2.087], [9.693, 3.705, 11.869], [2.442, 4.378, 6.523], [12.121, 10.996, 8.363], [13.772, 8.752, 8.004], [9.21, 6.97, 11.09], [3.83, 4.664, 14.357], [14.203, 3.199, 4.888], [9.337, 11.581, 0.221], [2.7, 6.48, 12.511], [7.556, 6.966, 7.98], [0.715, 5.715, 9.43], [4.141, 14.276, 10.476], [6.21, 4.572, 6.97], [14.196, 11.505, 0.176], [10.707, 1.653, 10.119], [1.899, 10.71, 13.054], [11.545, 13.737, 8.969], [5.937, 1.07, 8.024], [11.423, 3.712, 4.195], [10.874, 6.124, 14.041], [8.848, 8.98, 13.751]]}}, "structure_relaxed_by_dft": {"cubic_cell_side_angstrom": 14.654, "positions_angstrom": {"Se": [[0.779, 1.361, 5.642], [10.426, 5.522, 3.349], [4.301, 12.977, 2.075], [0.964, 7.096, 11.289], [4.868, 1.787, 9.911], [9.133, 7.171, 0.417], [8.859, 1.672, 11.523], [4.845, 9.296, 7.551], [2.78, 11.541, 3.172], [10.321, 0.818, 8.061], [7.4, 14.512, 0.185], [11.157, 3.9, 10.135], [3.79, 2.701, 1.02], [5.991, 0.934, 13.371], [13.27, 13.013, 7.698], [13.255, 3.036, 2.91], [7.986, 5.267, 11.856], [1.008, 7.797, 5.654], [10.711, 3.888, 13.929], [1.595, 2.844, 1.759], [13.694, 10.685, 2.167], [7.305, 13.959, 8.762], [6.871, 2.699, 2.459], [5.949, 5.604, 8.969], [4.285, 0.313, 6.609], [12.536, 3.869, 6.254], [3.72, 7.472, 3.284], [9.995, 11.935, 2.384], [5.982, 13.488, 3.623], [7.155, 3.981, 0.434], [7.994, 8.84, 11.709], [12.144, 9.496, 6.778], [9.891, 2.182, 4.638], [7.4, 2.573, 7.242], [13.569, 6.553, 8.356], [4.055, 14.307, 12.827], [0.513, 1.327, 0.223], [5.222, 10.993, 5.98], [3.978, 4.568, 12.179], [12.693, 13.167, 14.578], [1.575, 8.459, 3.509], [5.228, 0.863, 4.52], [5.716, 5.795, 0.727], [12.559, 13.894, 3.717], [11.372, 7.095, 11.999], [1.052, 12.219, 9.968], [4.348, 8.121, 12.491], [14.506, 9.821, 13.321], [1.166, 2.104, 12.85], [2.058, 6.048, 0.07], [6.498, 9.857, 4.385], [0.178, 14.295, 3.251], [2.053, 14.42, 9.725], [12.351, 0.267, 10.855], [1.64, 12.605, 14.37], [14.093, 3.698, 12.307], [2.641, 5.91, 8.28], [13.471, 9.945, 10.001], [1.513, 2.587, 7.578], [7.081, 9.12, 8.322], [12.13, 7.017, 2.722], [7.47, 10.478, 0.204], [2.721, 10.887, 10.94], [1.252, 9.56, 7.297], [10.365, 11.911, 9.35], [12.886, 6.289, 0.621], [9.675, 6.974, 8.895], [0.08, 3.547, 10.037], [10.822, 10.299, 13.674], [5.439, 12.695, 9.532], [9.283, 13.614, 13.64], [8.943, 1.631, 2.549], [3.598, 9.597, 14.177], [5.104, 9.212, 2.599], [7.677, 5.97, 5.953], [1.22, 4.858, 4.685], [1.545, 12.899, 4.604], [4.469, 4.252, 5.529]], "Si": [[12.196, 12.412, 2.033], [9.685, 3.759, 11.885], [2.44, 4.395, 6.581], [12.255, 11.074, 8.418], [13.917, 8.8, 8.079], [9.236, 7.029, 11.134], [3.887, 4.697, 14.512], [14.287, 3.214, 4.939], [9.415, 11.676, 0.172], [2.763, 6.452, 12.586], [7.548, 6.928, 8.025], [0.716, 5.707, 9.507], [4.173, 14.35, 10.53], [6.223, 4.524, 6.982], [14.303, 11.545, 0.14], [10.689, 1.682, 10.149], [1.95, 10.74, 13.097], [11.592, 13.826, 9.0], [5.947, 1.005, 8.038], [11.511, 3.716, 4.216], [10.925, 6.172, 14.057], [8.911, 9.054, 13.791]]}}, "run_times": ["melt and quench on a learned NEP in LAMMPS, and an anneal on PET-MAD-S 1.6, 6 runs (100 atoms): 1,118 to 1,559 s each on 4 vCPUs (AMD EPYC).", "r²SCAN+rVV10 relaxation in VASP, 6 runs (100 atoms): 556 to 1,895 s each on 16 vCPUs (AMD EPYC).", "r²SCAN response to a field in VASP, 4 runs (100 atoms): 991 to 2,544 s each on 16 vCPUs (AMD EPYC, Intel Xeon).", "r²SCAN+rVV10 force constants in VASP, 4 runs (100 atoms): 548 to 1,164 s each on 16 vCPUs (AMD EPYC, Intel Xeon).", "r²SCAN+rVV10 elastic constants in VASP, 6 runs (100 atoms): 873 to 1,424 s each on 16 vCPUs (AMD EPYC).", "HSE06 levels in VASP, 4 runs (100 atoms): 132 to 187 s each on 16 vCPUs (AMD EPYC, Intel Xeon).", "r²SCAN optical spectrum in VASP, 4 runs (100 atoms): 387 to 1,063 s each on 16 vCPUs (AMD EPYC, Intel Xeon)."]}